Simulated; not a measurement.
{"formula": "ZnAl10O16", "space_group": "R3m", "property": "point defect", "of": {"defect": "F on O's site", "site": ["O", "9b", 0.165, 0.835, 0.7629]}, "method": {"name": "r²SCAN supercell at one k-point, searched from several starting structures in PBEsol, corrected for its size, and set against HSE06's band edges", "program": "VASP 6.6.1, with our DFT code for the band edges and the permittivity, and pydefect 0.10.1 for the correction"}, "notes": ["But for a few atoms, the crystal's cell is nearly 2 copies of a smaller one. The smaller cell's bands and phonon branches are folded into this one's zone, so a gap may be direct, or a state or mode lie at Γ, only by that folding.", "The remaining notes are on the crystal's structure and ground state.", "The gap in r²SCAN is typically 20 to 30% too narrow, by our tests."], "caution": "Some of these results are doubtful; see the notes after them.", "values": {"host_band_gap_eV": 6.41, "stable_charges": [1, 0], "further_charges_may_be_stable": true, "transition_levels": [{"charges": "+1/0", "above_valence_band_eV": null, "below_conduction_band_eV": null}], "formation_energy_with_fermi_level_at_valence_band_top_eV": {"+1": -2.87, "0": null, "-1": 10.21}, "formation_energy_with_fermi_level_in_mid_gap_eV": 0.33, "growth_for_these_energies": {"favours_the_defect": "most", "chemical_potentials_from_elements_at_0_K_eV": {"F": -4.27, "O": -3.74}, "in_equilibrium_with": ["the phases into which the crystal would decompose, in its place", "elemental Zn", "solid Al₂O₃ from the Materials Project", "solid ZnAl₂O₄ from the Materials Project", "solid AlF₃ from the Materials Project"]}, "unpaired_electrons": {"+1": 0, "0": 1}}, "structure": {"cell": {"a": 5.656, "c": 27.116}, "sites": [["Zn", "3a", 0, 0, 0.0002], ["Al", "3a", 0, 0, 0.1185], ["Al", "3a", 0, 0, 0.3118], ["Al", "3a", 0, 0, 0.5001], ["Al", "3a", 0, 0, 0.6213], ["Al", "9b", 0.1615, 0.8385, 0.8895], ["Al", "9b", 0.1686, 0.8314, 0.3968], ["O", "3a", 0, 0, 0.1874], ["O", "3a", 0, 0, 0.4344], ["O", "3a", 0, 0, 0.6878], ["O", "3a", 0, 0, 0.9273], ["O", "9b", 0.1542, 0.8458, 0.2676], ["O", "9b", 0.165, 0.835, 0.7629], ["O", "9b", 0.166, 0.834, 0.5237], ["O", "9b", 0.1875, 0.8125, 0.0217]], "relaxed_in": "r²SCAN", "starting_structure": "a calculated one from the Materials Project"}, "ground_state": {"method": "r²SCAN", "program": "our DFT code", "energy_above_hull_meV_per_atom": 29, "magnetic_order": "none"}, "notes_on_the_results": {"notes": ["Charges from +1 to −1 were calculated, in a supercell of 81 atoms whose images lie 9.6 Å apart. There, at one mean-value k-point, away from Γ, VASP relaxed 13 defect structures with PBEsol, and then, with r²SCAN, the best at each charge that the defect held. A relaxation stops, often at its first step in the second functional, once it is predicted to gain under 4 meV more in the first or 8 meV in the second, and that gain is counted. One that runs out of steps may have up to 50 meV left. The size correction (after Kumagai and Oba) uses a static permittivity of 8.4 to 8.6 by axis. Of three sites it is on the one that is lowest at a charge of +1, by 0.01 and 0.75 eV in PBEsol. Its other charges were started only there, and on another site its levels may differ. Of the eight sites that O has, only three were calculated.", "Aligned by the mean electrostatic potential, HSE06's valence-band top lies 0.93 eV below r²SCAN's, and its conduction-band bottom 0.15 eV above r²SCAN's, whose gap is 5.33 eV with the supercell's settings. Unless it is said below, a deep level stays put while those edges move, so its depth changes by that edge's shift.", "It isn't known whether the defect can turn negative.", "At a charge of +1, it has 3 Al at 1.85 to 2.05 Å, where O had 3 Al at 1.76 to 1.84 Å. At a charge of 0 the defect has the localised electron. 37% of its orbital is on one Al, with 27% in all on three O and 12% on one F nearby. The Al's 3 bonds to O, of 1.72 to 1.81 Å, lengthen by between 0.05 and 0.08 Å, and its bond to F, of 1.85 Å, lengthens by 0.39 Å.", "At a charge of −1 it or the atoms near it can rearrange, but the best such structure that was found misses being stable by 0.65 eV where it comes nearest: it has 2 Al at 1.87 Å, where O had 3 Al at 1.76 to 1.84 Å (of which 1 Al is now 2.67 Å away), and one Al atom has moved 0.8 Å away from the defect's site.", "These energies put the crystal 29 meV per atom above its competing phases of other formulas, which is within the functional's error, so it is taken as level with them, which narrows the chemical potentials' range or fixes them.", "The following capture's numbers are only for information, and aren't settled, since the energy of one of its two charges isn't. At a charge of 0 the defect can capture a hole from the valence-band top, which frees 6.03 eV. The atoms then move, by 2.4 amu^½ Å in mass-weighted distance, and give 1.88 eV to phonons, so the emission peaks at 4.15 eV. Of that relaxation, 0.45 eV is the correction for the cell's size, mostly for the ions' polarisation beyond it. The motion and its forces are only those within the cell. By the forces that set off that motion, the phonons' mean energy is 69 meV, and so the Huang–Rhys factor is 27. That makes the band 0.85 eV wide at half its height in the cold, and 0.91 eV at 300 K. The two states' parabolas cross 2.3 eV up, which is the classical barrier to capture without light. Any error in HSE06's gap passes into these energies.", "At a charge of 0 the electron is loosely trapped. In our tests such ones came out up to 1.1 eV deeper than in HSE06, so that charge's energy and levels aren't settled.", "These numbers aren't settled, and are only for information. With the Fermi level at the valence-band top, the formation energy came out at 3.16 eV at a charge of 0. A localised carrier's energy is from an orbital of the distorted cell without it, and moves with its band edge from r²SCAN to HSE06. Counted from the valence-band top, the runs put the level (+1/0) at 6.03 eV.", "F₂ and O₂ are taken as no richer than at 1000 K and 1 bar, and all else is at 0 K. With the Fermi level less than 2.87 eV above the valence-band top its energy is below zero, so it would form until it had pushed the Fermi level back.", "Only the nearest neighbours are listed, so longer bonds may be left out. HSE06 often makes so wide a gap too narrow, by a few tenths of an eV or, in the widest, by over 2 eV, so levels may lie further from one edge or both than is given, and one just inside the true gap may be missed. The edges' error also passes into the formation energies of charged states, and of those with a shallow or localised carrier."], "on_the_method": {"known_error": "Twenty donors' levels were 0.15 eV from measured ones on average, but the seven deeper than 0.1 eV were 0.4 off and the worst 1.4; formation energies were 0.5 eV off for Schottky and Frenkel pairs, nearly all in halides, and a like calculation of neutral oxygen vacancies was 0.8 eV off."}}, "run_times": {"this_property": ["Our DFT code, r²SCAN single point (27 atoms, 32 k-points): 10 s on 4 vCPUs (Intel Xeon Platinum 8488C).", "Our DFT code, HSE06 single point with band energies (27 atoms, 25 k-points, bands at 1 k-point): 41 s on 16 vCPUs (AMD EPYC).", "Our DFT code, r²SCAN single point with band energies (27 atoms, 108 k-points, bands at 4 k-points): 18 s on 4 vCPUs (AMD EPYC).", "Our DFT code, r²SCAN DFPT Γ-point phonons, permittivity and Born charges with their ground state (27 atoms, 32 k-points, further k-points of its own for the field's response): 43 s on 16 vCPUs (AMD EPYC).", "pydefect, finite-size charge corrections, 18 runs: 2 to 3 s each on 4 vCPUs (AMD EPYC), summing to 38 s.", "Its runs, timed or not, include those on the perfect crystal, and any on an element, but not those behind its hull of competing phases."]}}